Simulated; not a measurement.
{"formula": "CsK3Na2As2", "space_group": "P3m1", "property": "spin–orbit splittings at the band edges", "method": {"name": "r²SCAN with spin–orbit coupling", "program": "dft", "known_error": "In our tests on 11 semiconductors with no atom heavier than tellurium, r²SCAN's split-off energies were typically 5% under the measured ones (in Carrier and Wei, arXiv:cond-mat/0403409), while its gaps are usually too narrow, and its spin splittings have had only one test against measurement (Sakano et al., arXiv:1205.3005)."}, "notes": ["The bands, and so the gap, were made self-consistent with spin–orbit coupling, with no atom moved."], "caution": "The crystal's structure or ground state is in some doubt; see the notes after the results.", "structure": {"cell": {"a": 5.319, "c": 11.016}, "sites": [["Cs", "1a", 0, 0, 0], ["K", "1a", 0, 0, 0.3311], ["K", "1b", "1/3", "2/3", 0.494], ["K", "1b", "1/3", "2/3", 0.809], ["Na", "1c", "2/3", "1/3", 0.1857], ["Na", "1c", "2/3", "1/3", 0.648], ["As", "1a", 0, 0, 0.6522], ["As", "1b", "1/3", "2/3", 0.181]], "relaxed_in": "r²SCAN+rVV10", "starting_structure": "a calculated one from the Open Quantum Materials Database"}, "values": {"r²SCAN_gap_without_the_coupling_eV": 0.65, "r²SCAN_gap_with_the_coupling_eV": 0.58, "valence_top_at": "Γ", "conduction_bottom_at": "Γ", "valence_spin_splitting_meV": 0, "valence_spin_splitting_coefficient_α_eV_Å": "under 0.05", "conduction_spin_splitting_meV": 0, "conduction_spin_splitting_coefficient_α_eV_Å": 0.06}, "ground_state": {"method": "r²SCAN+rVV10", "program": "dft", "energy_above_hull_meV_per_atom": 12, "magnetic_order": "none"}, "notes_on_the_results": {"notes": ["Without the coupling, neither edge is a threefold level that lies clear of the other bands, so no split-off energy is given.", "Spins at the valence edge: the band's two branches lie within 1 meV of each other. Near Γ they have no splitting that is linear in k, or one with a coefficient under 0.05 eV Å.", "Spins at the conduction edge: the band's two branches lie within 1 meV of each other. Near Γ they part by 2αk, with a linear coefficient α of 0.06 eV Å across [0 0 1] and next to nothing along it. The spins circle round the point at right angles to k, in Rashba's pattern. Their component along any one axis makes up at most 50% of their squared length, with each direction of k weighted by its splitting squared. Rashba's pattern makes up 100% of the spins' squared length, with the same weights.", "The remaining notes are on the crystal's structure and ground state.", "At its size, the gap in r²SCAN+rVV10 is typically 20 to 40% too narrow, by our tests, and can be under half the real one."]}, "run_times": {"this_property": ["r²SCAN single point, 2 runs (8 atoms): 12 s (50 k-points) and 21 s (196 k-points) on 4 vCPUs (Intel Xeon).", "r²SCAN single point with band energies, 2 runs (8 atoms, 108 k-points): 16 s (bands at 4 k-points) and 32 s (bands at 81 k-points) on 4 vCPUs (Intel Xeon).", "r²SCAN+SOC single point with band energies (8 atoms, 75 k-points, with a search for the band edges over many further k-points): 50 s on 16 vCPUs (Intel Xeon).", "Together these used 19 vCPU-minutes."]}}